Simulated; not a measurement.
{"formula": "C2H2Cl2Cu2N3", "space_group": "Pnna", "property": "orbital make-up of the electronic states", "method": {"name": "r²SCAN+rVV10, with Löwdin's projections of the states", "program": "our DFT code", "known_error": "In our tests on 61 crystals, our DFT code and VASP agreed within 0.05 eV on a centre and 1 point on a share nine times in ten, but another choice of orbitals often changes a share by 10 to 60% of itself, and typically moves a centre by 0.1 eV, or by 0.3 for an early metal's d and 0.7 for a metal's p."}, "notes": ["Our DFT code projects the states on free atoms' orbitals, made orthogonal by Löwdin's method, and our own script averages over energy, so counts and shares are approximate.", "A shell's centre is the mean energy of the middle 80% of its filled states, over all its element's atoms, and its marks are the means around their 10% and 90% points. Its count includes its share of the bonds, so a formally empty shell has one too.", "Energies are from the valence-band top, and states are counted down to −12 eV. A shell may have gaps between its marks, so its centre is a mean and needn't be a level. Weight in a distant band can pull a mark far out, and the centre too.", "The shares of the highest filled and the lowest empty state are means over any states that are degenerate with them. Those within 0.3 eV can differ, since a flatter band nearby can outweigh that state.", "The rest of the states lies in shells that aren't named, such as most elements' outer s, or in no orbital, as between the atoms. Most metals' empty p shells aren't projected on, so their neighbours' counts and shares take in part of that weight.", "The remaining notes are on the crystal's structure and ground state.", "r²SCAN binds monovalent Cu in halides too weakly against divalent Cu and the metal, by 0.3 to 0.5 eV for each Cu atom in our tests against measurement. So it makes the real CuCl, CuBr and CuI unstable, and halides with less Cu too stable.", "Without a U, the gap in r²SCAN+rVV10 of a compound with moments on an open d shell can be several times too narrow.", "r²SCAN+rVV10 can choose the wrong magnetic order, or give one to a crystal that really has none."], "caution": "Some of these results are doubtful; see the notes after them.", "structure": {"cell": {"a": 6.747, "b": 6.928, "c": 12.105}, "sites": [["Cu", "4a", 0, 0, 0], ["Cu", "4c", 0.25, 0, 0.4668], ["C", "8e", 0.0932, 0.0089, 0.2399], ["N", "4c", 0.25, 0, 0.3087], ["N", "8e", 0.1494, 0.0055, 0.1354], ["H", "8e", 0.0591, 0.5174, 0.7663], ["Cl", "8e", 0.2111, 0.2491, 0.9217]], "relaxed_in": "r²SCAN+rVV10", "starting_structure": "a measured one from the Crystallography Open Database"}, "values": {"filled_shells": {"Cu 3d": {"electrons_per_atom": 9.5, "centre_eV": -1.88, "lower_mark_eV": -4.3, "upper_mark_eV": -0.4}, "C 2p": {"electrons_per_atom": 2.5, "centre_eV": -6.61, "lower_mark_eV": -11.5, "upper_mark_eV": -2.0}, "N 2p": {"electrons_per_atom": 3.6, "centre_eV": -6.09, "lower_mark_eV": -11.4, "upper_mark_eV": -2.4}, "H 1s": {"electrons_per_atom": 0.7, "centre_eV": -8.01, "lower_mark_eV": -11.6, "upper_mark_eV": -6.2}, "Cl 3p": {"electrons_per_atom": 5.6, "centre_eV": -3.64, "lower_mark_eV": -5.1, "upper_mark_eV": -1.1}}, "shares_within_0.3_eV_of_the_valence_band_top_percent": {"Cu 3d": 71, "Cl 3p": 18, "N 2p": 5, "C 2p": 2, "the rest": 4}, "shares_within_0.3_eV_of_the_conduction_band_bottom_percent": {"Cu 3d": 59, "Cl 3p": 22, "N 2p": 10, "C 2p": 1, "the rest": 8}, "shares_of_the_highest_filled_state_percent": {"Cu 3d": 69, "Cl 3p": 21, "N 2p": 5, "C 2p": 2, "the rest": 2}, "shares_of_the_lowest_empty_state_percent": {"Cu 3d": 62, "Cl 3p": 20, "N 2p": 9, "the rest": 9}, "other_spins_edge_below_the_valence_band_top_eV": 0.08, "other_spins_edge_above_the_conduction_band_bottom_eV": 3.08, "top_and_bottom_have_opposite_spins": false}, "ground_state": {"method": "r²SCAN+rVV10", "program": "our DFT code", "energy_above_hull_meV_per_atom": 143, "magnetic_order": "ferromagnetic", "kind_of_order_is_decided_in_this_method": false}, "notes_on_the_results": {"notes": ["What a shell has below the lowest energy that is counted, as in the 2s bands of N, O and F, is left out, so its count can be short. That limit may run through a band here, so the marks and centres of C 2p, N 2p and H 1s may depend on it.", "The remaining notes are on the crystal's structure and ground state.", "The magnetic order is undecided, since the lowest states are too close to rank with confidence."]}, "run_times": {"this_property": ["Our DFT code, r²SCAN+rVV10 single point with density of states (44 atoms, 75 k-points, 360-point k-mesh for the density of states, spin-polarised): 2.4 min on 16 vCPUs (AMD EPYC)."]}}